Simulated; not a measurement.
{"material": "amorphous La₀.₇Zr₀.₃O₁.₆₅ on 4H-SiC", "family": "amorphous insulators on GaN and silicon carbide", "design": {"channel": "4H-SiC", "host": "La", "guest": "Zr", "share": 0.3, "nitrogen": 0}, "what": "one cell of amorphous La₀.₇Zr₀.₃O₁.₆₅", "formula": "La26Zr11O61", "method": "Quenched from the melt with the learned potential PET-MAD, which also gave the vibrations, and relaxed with its cell in r²SCAN (our DFT code). The gap with vibrations is from one snapshot, so its difference from the gap at rest is noisy. A gap is at Γ. It passes over one filled level for every 20 anions, and up to as many empty ones that are spread over fewer than ten atoms. The optical permittivity is from r²SCAN in VASP.", "check_against_measurements": {"summary": "Barriers for holes were compared with 18 photoemission values from three groups, mostly of simple oxides on GaN. A change of insulator within one group's values was 0.63 eV off, against 1.03 eV for predicting no change, but among the metal oxides alone it was hardly better than predicting no change. Barriers for electrons failed the same check (1.6 eV off, no better than no change), and oxynitrides, the interface's own dipole and the other properties are unchecked.", "properties": {"barrier for holes": {"bar": "missed, with an error in a change of 0.63 eV, where 0.5 was allowed and predicting no change gives 1.03", "least_change_taken_as_resolved": "0.65 eV"}}, "failed": {"barrier for electrons": "an error in a change of 1.63 eV, against a bar of 0.50 and 1.60 for predicting no change"}}, "known_limit": "Against 12 measured cases on GaN and SiC, ten of this method's conduction edges were within about 0.8 eV, as often high as low. MgO's was about 3 eV too low, and that of an oxide of Al and Ti 1.5 eV too high. So a change in the barrier for electrons between insulators was no better than predicting none.", "caveats": ["By our own rule, a cell is partly crystallised if its cations' strongest Bragg peak is over half a perfect crystal's. Glassy ones have 0.15 to 0.4 of it, and some lie between.", "The hybrid's gaps of these glasses can miss those of real films by about 2 eV either way. Silica's is 9.9 eV against a measured 8.9 (Afanas'ev and Stesmans, 2000), and MgO's barriers on GaN are 2.3 eV for holes and 0.1 for electrons, against a measured 1.2 and 2.8 (Supardan and colleagues, 2019)."], "quench_ps": 13.8, "partly_crystallised": false, "density_g_cm3": 6.024, "optical_permittivity_zz": 4.346, "gap_ev": {"r2scan": 3.978, "hse06": 5.006, "dielectric_dependent_pbe0": 5.577, "dielectric_dependent_pbe0_with_vibrations": 5.421}, "cations": {"La": {"anions_around": 7.0, "median_bond_angstrom": 2.478}, "Zr": {"anions_around": 5.909, "median_bond_angstrom": 2.107}}, "largest_force_left_ev_angstrom": 0.034, "structure_from_learned_potential": {"lattice_angstrom": [[11.543, 0.0, 0.0], [0.0, 11.543, 0.0], [0.0, 0.0, 11.543]], "sites_fractional": [["O", 0.4876, 0.6537, 0.5316], ["La", 0.1549, 0.9169, 0.6805], ["La", 0.4426, 0.1502, 0.1762], ["O", 0.4396, 0.328, 0.4943], ["La", 0.6445, 0.9412, 0.3203], ["La", 0.7667, 0.6629, 0.1386], ["O", 0.4577, 0.0301, 0.6735], ["O", 0.0553, 0.0598, 0.3343], ["Zr", 0.2939, 0.3781, 0.0475], ["O", 0.2672, 0.1914, 0.0315], ["O", 0.7256, 0.1467, 0.8857], ["O", 0.7731, 0.7518, 0.9388], ["O", 0.9793, 0.2619, 0.8894], ["O", 0.9187, 0.9672, 0.926], ["Zr", 0.5997, 0.6971, 0.8923], ["La", 0.3972, 0.4103, 0.6768], ["O", 0.4442, 0.7697, 0.8237], ["O", 0.1048, 0.2859, 0.4675], ["O", 0.0301, 0.7992, 0.7928], ["La", 0.0298, 0.7887, 0.991], ["O", 0.0222, 0.4456, 0.3098], ["La", 0.287, 0.6914, 0.4847], ["O", 0.9728, 0.638, 0.1153], ["O", 0.6751, 0.799, 0.4847], ["O", 0.1234, 0.3921, 0.0983], ["O", 0.29, 0.123, 0.3172], ["O", 0.7538, 0.3628, 0.9687], ["O", 0.1302, 0.0977, 0.6067], ["O", 0.3194, 0.3296, 0.2209], ["La", 0.0454, 0.6116, 0.7073], ["O", 0.3153, 0.5505, 0.0787], ["La", 0.5291, 0.8325, 0.6425], ["O", 0.5339, 0.0796, 0.4143], ["La", 0.3394, 0.1118, 0.5212], ["O", 0.8372, 0.9826, 0.3755], ["O", 0.9599, 0.9228, 0.5922], ["O", 0.258, 0.4931, 0.3849], ["Zr", 0.3449, 0.1911, 0.8632], ["La", 0.1248, 0.2487, 0.2698], ["O", 0.2401, 0.7737, 0.9953], ["Zr", 0.8445, 0.4544, 0.3611], ["La", 0.3774, 0.9154, 0.9559], ["La", 0.0579, 0.1017, 0.9743], ["O", 0.8076, 0.4577, 0.1877], ["La", 0.9511, 0.1091, 0.5081], ["Zr", 0.617, 0.6432, 0.4091], ["O", 0.9278, 0.1576, 0.1413], ["La", 0.7375, 0.2688, 0.1538], ["O", 0.2793, 0.3702, 0.8704], ["O", 0.072, 0.9452, 0.1309], ["La", 0.1042, 0.2798, 0.7055], ["Zr", 0.0999, 0.4616, 0.4722], ["O", 0.2335, 0.7127, 0.6836], ["O", 0.9164, 0.2319, 0.664], ["O", 0.6801, 0.3902, 0.7581], ["O", 0.6156, 0.5673, 0.0127], ["La", 0.6354, 0.2478, 0.4688], ["La", 0.7595, 0.5346, 0.6513], ["O", 0.4889, 0.561, 0.3045], ["Zr", 0.9295, 0.0043, 0.2215], ["O", 0.2711, 0.7312, 0.2778], ["O", 0.4889, 0.5323, 0.8285], ["Zr", 0.4192, 0.4082, 0.338], ["O", 0.8803, 0.6969, 0.6277], ["La", 0.2267, 0.9349, 0.2822], ["O", 0.6479, 0.938, 0.7894], ["La", 0.2913, 0.6266, 0.8684], ["La", 0.7179, 0.9636, 0.9985], ["O", 0.6924, 0.1753, 0.6514], ["La", 0.9572, 0.4537, 0.9834], ["La", 0.9064, 0.7784, 0.4531], ["La", 0.8373, 0.8538, 0.7504], ["O", 0.0848, 0.6533, 0.4608], ["O", 0.9292, 0.4749, 0.523], ["O", 0.279, 0.9022, 0.4936], ["O", 0.2273, 0.0482, 0.8477], ["La", 0.1435, 0.5809, 0.2083], ["O", 0.4751, 0.3287, 0.0292], ["O", 0.5569, 0.8153, 0.0202], ["Zr", 0.5886, 0.1065, 0.7691], ["O", 0.4969, 0.2735, 0.7982], ["O", 0.6653, 0.7036, 0.7304], ["O", 0.6493, 0.0791, 0.1613], ["O", 0.0914, 0.5868, 0.9027], ["La", 0.4349, 0.7052, 0.1614], ["O", 0.8078, 0.2795, 0.3598], ["O", 0.3915, 0.9403, 0.1635], ["O", 0.5532, 0.3032, 0.2782], ["O", 0.3033, 0.2334, 0.6893], ["Zr", 0.8124, 0.2749, 0.7975], ["O", 0.476, 0.0873, 0.9273], ["O", 0.907, 0.4606, 0.7815], ["Zr", 0.5854, 0.4079, 0.9164], ["O", 0.7993, 0.6341, 0.3506], ["O", 0.681, 0.4753, 0.4616], ["O", 0.1848, 0.4625, 0.6343], ["O", 0.8195, 0.8752, 0.1638], ["O", 0.606, 0.746, 0.2622]]}, "structure_after_r2scan": {"lattice_angstrom": [[11.128, 0.3, 0.2], [0.3, 11.548, 0.09], [0.2, 0.09, 12.006]], "sites_fractional": [["O", 0.4705, 0.5997, 0.5443], ["La", 0.1719, 0.9308, 0.6752], ["La", 0.4463, 0.1385, 0.2111], ["O", 0.4297, 0.3404, 0.4751], ["La", 0.6087, 0.9371, 0.4439], ["La", 0.778, 0.6762, 0.1515], ["O", 0.4856, 0.9491, 0.6228], ["O", 0.0152, 0.0768, 0.3345], ["Zr", 0.3164, 0.3538, 0.0356], ["O", 0.3199, 0.1699, 0.0226], ["O", 0.7361, 0.1027, 0.8168], ["O", 0.8089, 0.7731, 0.9417], ["O", 0.9747, 0.2545, 0.8649], ["O", 0.9247, 0.9952, 0.9339], ["Zr", 0.6361, 0.7375, 0.913], ["La", 0.3944, 0.4091, 0.6652], ["O", 0.4508, 0.7728, 0.8774], ["O", 0.1331, 0.3007, 0.4617], ["O", 0.0588, 0.8205, 0.8031], ["La", 0.0213, 0.8139, 0.0054], ["O", 0.032, 0.4595, 0.3085], ["La", 0.294, 0.7143, 0.4701], ["O", 0.9752, 0.6422, 0.1123], ["O", 0.6709, 0.7441, 0.5345], ["O", 0.1271, 0.3618, 0.0753], ["O", 0.2618, 0.1303, 0.3074], ["O", 0.7638, 0.3633, 0.954], ["O", 0.0976, 0.1091, 0.6061], ["O", 0.3284, 0.3311, 0.213], ["La", 0.0691, 0.6317, 0.7138], ["O", 0.3214, 0.5329, 0.0717], ["La", 0.5014, 0.7505, 0.6828], ["O", 0.5003, 0.1042, 0.4], ["La", 0.2984, 0.1408, 0.4985], ["O", 0.8173, 0.9535, 0.3763], ["O", 0.963, 0.9148, 0.5888], ["O", 0.2636, 0.5187, 0.3689], ["Zr", 0.3519, 0.1768, 0.8297], ["La", 0.092, 0.2585, 0.2644], ["O", 0.2405, 0.7806, 0.0331], ["Zr", 0.8449, 0.4576, 0.3606], ["La", 0.365, 0.9362, 0.9818], ["La", 0.0643, 0.1252, 0.9892], ["O", 0.8132, 0.4677, 0.1924], ["La", 0.9189, 0.0978, 0.5109], ["Zr", 0.6027, 0.629, 0.4267], ["O", 0.9278, 0.1863, 0.1402], ["La", 0.7308, 0.2978, 0.1468], ["O", 0.2877, 0.3417, 0.8675], ["O", 0.0605, 0.9762, 0.1335], ["La", 0.0763, 0.2966, 0.6863], ["Zr", 0.1145, 0.477, 0.4647], ["O", 0.28, 0.7364, 0.6771], ["O", 0.8675, 0.262, 0.6485], ["O", 0.6641, 0.3794, 0.7601], ["O", 0.6277, 0.5927, 0.0177], ["La", 0.6314, 0.2547, 0.4668], ["La", 0.7798, 0.5198, 0.657], ["O", 0.5147, 0.5602, 0.2887], ["Zr", 0.886, 0.0235, 0.2244], ["O", 0.2531, 0.7401, 0.2736], ["O", 0.4461, 0.5117, 0.8212], ["Zr", 0.4212, 0.418, 0.3227], ["O", 0.881, 0.7022, 0.6629], ["La", 0.1962, 0.9439, 0.2818], ["O", 0.651, 0.8786, 0.7902], ["La", 0.2964, 0.6391, 0.9007], ["La", 0.7209, 0.9844, 0.003], ["O", 0.6967, 0.073, 0.5743], ["La", 0.9699, 0.4553, 0.9666], ["La", 0.8984, 0.7605, 0.4793], ["La", 0.8632, 0.8876, 0.761], ["O", 0.0934, 0.6663, 0.4926], ["O", 0.9325, 0.4978, 0.5076], ["O", 0.2495, 0.922, 0.478], ["O", 0.2325, 0.047, 0.8442], ["La", 0.1575, 0.5817, 0.1891], ["O", 0.5085, 0.3484, 0.0108], ["O", 0.5845, 0.8352, 0.0566], ["Zr", 0.5886, 0.049, 0.7196], ["O", 0.4988, 0.2056, 0.7078], ["O", 0.6505, 0.6189, 0.7909], ["O", 0.7074, 0.0893, 0.1673], ["O", 0.0964, 0.5939, 0.9072], ["La", 0.4417, 0.7322, 0.1807], ["O", 0.8223, 0.2842, 0.3628], ["O", 0.3827, 0.9477, 0.1762], ["O", 0.5659, 0.3047, 0.2812], ["O", 0.2793, 0.2305, 0.678], ["Zr", 0.7996, 0.2603, 0.8051], ["O", 0.4896, 0.0556, 0.8752], ["O", 0.9423, 0.4716, 0.7698], ["Zr", 0.5955, 0.4591, 0.9069], ["O", 0.7804, 0.6404, 0.3473], ["O", 0.6868, 0.4643, 0.4704], ["O", 0.1889, 0.4703, 0.6235], ["O", 0.845, 0.877, 0.1448], ["O", 0.5129, 0.7768, 0.3581]]}, "run_times": ["r²SCAN and HSE06 on the channel's crystal in our DFT code (8 atoms): 8 s on 16 vCPUs (Intel Xeon).", "melt, quench and vibrations of the glass with PET-MAD, 6 runs (98 atoms): 1,840 to 1,894 s each on 4 vCPUs (AMD EPYC).", "r²SCAN relaxation of the glass in our DFT code, 6 runs (98 atoms): 285 to 915 s each on 16 vCPUs (AMD EPYC, Intel Xeon).", "levels of the glass in our DFT code, once with HSE06 and twice with dielectric-dependent PBE0, 6 runs (98 atoms): 290 to 583 s each on 16 vCPUs (AMD EPYC).", "melt and quench of the insulator on the channel with PET-MAD, 10 runs (270 atoms): 706 to 1,372 s each on 16 vCPUs (AMD EPYC, Intel Xeon).", "r²SCAN relaxation of the stack in our DFT code, 10 runs (366 atoms): 257 to 674 s each on 16 vCPUs (Intel Xeon)."]}